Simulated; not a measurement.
{"reaction": "[AlH3]2 → 2 AlH3", "what": "Splitting the dimer of aluminium trihydride, in the gas", "about": "Each species is calculated as one uncharged molecule in vacuum, in its lowest form found, whatever its form in a real solid, liquid or vapour. Molecules are chosen to fill series, and some have never been made.", "series": ["Splitting the dimer of MH3, in the gas", "Splitting the dimer of AlH2Z, in the gas", "Splitting the dimer of AlZ3, in the gas"], "method": {"program": "The DFT code, in Gaussian basis sets, with all electrons and scalar relativity (X2C).", "structures": "Shapes, conformers and spins were searched with the learned potential OrbMol-v2. The lowest few of each spin were then relaxed in PBE0-D3(BJ), which also gave the harmonic vibrations. That used x2c-TZVPPall on C and H, and the energies' basis on other atoms.", "energies": "Single points on those structures, each with a search for lower electronic states, in x2c-TZVPPall (quadruple zeta from K on) with added diffuse functions, and with no counterpoise correction. Open shells are unrestricted, and so is a singlet where that lowers it. Each species has the spin that is lowest in ωB97M-V, which is the main method. ωB97M(2) is a double hybrid.", "CCSD(T)": "On restricted Hartree–Fock orbitals, in x2c-TZVPPall, plus MP2's change on going to x2c-QZVPPall with added diffuse functions. Hf to Hg instead have cc-pwCVTZ-PP and cc-pwCVQZ-PP, with core potentials. The valence is correlated, with any shells just under it, and the rest is frozen. It isn't extrapolated to a complete basis.", "thermal_terms": "An ideal gas at 1 bar, of rigid rotors with PBE0-D3(BJ)'s unscaled harmonic vibrations. The entropy of modes under about 100 cm⁻¹ is damped by Grimme's formula. Only one conformer counts, so entropies and free energies of floppy molecules are rough. All the methods share these terms, and the spin–orbit shift.", "charges_and_bond_orders": "Intrinsic charges and spin populations come from the DFT code's own form of intrinsic atomic orbitals, and bond orders are Wiberg–Mayer indices in similar orbitals.", "spin_orbit_coupling": "Only degenerate radicals' first-order lowering is counted, from their PBE0 orbitals, or for a free atom from the DFT code's built-in PBE atom."}, "check_against_measurements": "This reaction counts as unchecked, as the check had too few cases like it. On 20 measured enthalpies of splitting dimers (halides of Li, Na, K, Al, Ga, In, Sn and Fe, and Al2Me6), ωB97M-V is off by a mean of 5 kJ/mol (3.1%), and passes the marks that were set beforehand.", "check_of_the_search": "Of 139 random reactions that were searched again, with 2.5 times the effort and other random starts, 0 of 263 species and 2 of 32 saddles came out over 4 kJ/mol lower. The largest fall in a barrier was 41 kJ/mol (13%). The reaction enthalpies moved by a mean of 0.1 kJ/mol (0.04%). That leaves out 1 whose repeat hadn't ended.", "products_less_reactants": {"enthalpy_at_298_K_kJ_per_mol": {"ωB97M-V": 140.9, "PBE0-D3(BJ)": 155.5, "r²SCAN-D4": 159.4, "ωB97M(2)": 142.3, "CCSD(T)": 145.0}, "agreement": "The 5 values agree on its sign. They span 19 kJ/mol, or 13% of ωB97M-V's.", "its_parts_kJ_per_mol": {"ωB97M-V electronic energy": 153.0, "spin–orbit shift": 0.0, "PBE0-D3(BJ) zero-point energy": -17.6, "heating to 298 K": 5.5}, "PBE0-D3(BJ)_entropy_at_298_K_J_per_mol_K": 139, "ωB97M-V_Gibbs_energy_at_1_bar_kJ_per_mol": {"298 K": 99, "500 K": 71, "700 K": 44}, "D3(BJ)_dispersion's_part_of_PBE0's_value_kJ_per_mol": 5.7}, "ceilings_on_the_rate": {"method": "A rough ceiling, as no path was searched: the equilibrium constant, times the rate at which the two products would rejoin if every collision of hard spheres 5 Å across did so, and at most kT/h. A barrier to rejoining, a change of spin or the need to line up makes the real rate lower, perhaps by powers of ten. It's the forward rate alone, in the high-pressure limit, so a small molecule at a reactor's pressure can be far slower, and a surface far faster. The rates aren't checked against measurements, and an error of 10 kJ/mol changes one 8-fold at 300 °C. The methods share their entropies, whose error can be tenfold too, and isn't in the spread.", "200 °C": {"log10_of_the_rate_per_s": {"ωB97M-V": 1.4, "PBE0-D3(BJ)": -0.2, "r²SCAN-D4": -0.6, "ωB97M(2)": 1.3, "CCSD(T)": 1.0}, "spread_across_methods_in_powers_of_ten": 2.0, "in_ωB97M-V": {"set_by": "the products' parting", "ΔH_kJ_per_mol": 140, "log10_of_the_prefactor_of_exp(−ΔH/RT)_per_s": 16.9}}, "300 °C": {"log10_of_the_rate_per_s": {"ωB97M-V": 4.1, "PBE0-D3(BJ)": 2.7, "r²SCAN-D4": 2.4, "ωB97M(2)": 3.9, "CCSD(T)": 3.7}, "spread_across_methods_in_powers_of_ten": 1.7, "in_ωB97M-V": {"set_by": "the products' parting", "ΔH_kJ_per_mol": 140, "log10_of_the_prefactor_of_exp(−ΔH/RT)_per_s": 16.8}}, "400 °C": {"log10_of_the_rate_per_s": {"ωB97M-V": 5.9, "PBE0-D3(BJ)": 4.8, "r²SCAN-D4": 4.5, "ωB97M(2)": 5.8, "CCSD(T)": 5.6}, "spread_across_methods_in_powers_of_ten": 1.4, "in_ωB97M-V": {"set_by": "the products' parting", "ΔH_kJ_per_mol": 139, "log10_of_the_prefactor_of_exp(−ΔH/RT)_per_s": 16.7}}}, "species": [{"species": "[AlH3]2", "name": "aluminium trihydride dimer", "formula": "H6Al2", "spin": "singlet", "starts_relaxed": {"by the learned potential": 40, "by DFT, until clearly higher": 3}, "in_PBE0-D3(BJ)": {"bonds_to_the_centre": [{"ligand": "H", "count": 4, "distances_Å": {"Al–H": 1.576}, "bond_order": 0.94, "relaxed_force_constant_N_per_m": 218, "ligand's_intrinsic_charge_e": -0.2}, {"ligand": "H", "count": 2, "binds": "bridging", "distances_Å": {"Al–H": [1.74, 1.74]}, "sum_of_those_bonds'_orders": 0.9, "ligand's_intrinsic_charge_e": -0.22}], "angles_degrees": {"H–Al–H": [83, 109, 128]}, "distance_between_the_centres_Å": 2.598, "bond_order_between_the_centres": 0.34, "centre's_charge_e": {"intrinsic": 0.63, "Bader": 2.25}, "dipole_moment_D": 0.0, "highest_filled_level_eV": -8.61, "orbital_gap_eV": 7.47, "zero_point_energy_kJ_per_mol": 113.9, "entropy_at_298_K_J_per_mol_K": 276, "strongest_harmonic_infrared_bands_[cm⁻¹,km/mol]": [[623, 247], [698, 586], [1294, 283], [1468, 1006], [1967, 371]], "atoms_Å": "Al 0.000 0.000 0.000; H 1.414 -0.494 0.488; H -0.673 -0.207 -1.409; H -1.175 -0.327 1.242; Al -1.401 1.324 1.741; H -2.815 1.819 1.252; H -0.226 1.652 0.500; H -0.729 1.530 3.151"}}, {"species": "AlH3", "name": "aluminium trihydride", "formula": "H3Al", "spin": "singlet", "starts_relaxed": {"by the learned potential": 16, "by DFT, until clearly higher": 3}, "in_PBE0-D3(BJ)": {"bonds_to_the_centre": [{"ligand": "H", "count": 3, "distances_Å": {"Al–H": 1.584}, "bond_order": 0.93, "relaxed_force_constant_N_per_m": 212, "ligand's_intrinsic_charge_e": -0.23}], "angles_degrees": {"H–Al–H": [120]}, "centre's_charge_e": {"intrinsic": 0.7, "Bader": 2.22}, "dipole_moment_D": 0.0, "highest_filled_level_eV": -8.57, "orbital_gap_eV": 6.8, "zero_point_energy_kJ_per_mol": 48.1, "entropy_at_298_K_J_per_mol_K": 208, "strongest_harmonic_infrared_bands_[cm⁻¹,km/mol]": [[702, 324], [785, 414], [1927, 516]], "atoms_Å": "Al 0.000 0.000 0.000; H 0.311 0.949 -1.230; H 1.128 -0.303 1.071; H -1.438 -0.645 0.160"}}], "notes_on_the_results": {"remarks": ["The dimer is bridged by 2 H."]}, "run_times": ["search over shapes, conformers and spins, with the learned potential OrbMol-v2, 2 runs (4 to 8 atoms): 11 to 45 s each on 4 vCPUs (AMD EPYC, Intel Xeon).", "PBE0-D3(BJ) relaxations and vibrations, in the DFT code, 2 runs (4 to 8 atoms): 22 to 89 s each on 4 vCPUs (AMD EPYC).", "single points in four functionals, with PBE0's charges and bond orders, in the DFT code, 2 runs (4 to 8 atoms): 12 to 23 s each on 4 vCPUs (AMD EPYC).", "CCSD(T) in a triple-zeta basis, and MP2 in a quadruple-zeta one, in the DFT code (8 atoms): 11 s on 8 vCPUs (AMD EPYC).", "CCSD(T) in a triple-zeta basis, and MP2 in a quadruple-zeta one, in the DFT code (4 atoms): 5 s on 4 vCPUs (AMD EPYC)."]}